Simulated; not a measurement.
{"formula": "Ag2NiPdO4", "space_group": "P2/m", "property": "band gap", "method": {"name": "HSE06, without phonons or spin–orbit coupling", "program": "dft", "known_error": "In our tests on 44 magnetic insulators of 3d metals, HSE06 missed the measured gap, mostly an edge of absorption, by 0.7 eV on average, and was usually too wide."}, "notes": ["Those differ slightly, which adds to the error of any difference between the runs, and can by itself fail a check.", "Whether the gap is direct is judged in the zone of the magnetic cell, which is twice as large as the crystal's primitive cell and folds its bands.", "HSE06 can hold up moments and open a false gap in a compound that is really a metal, as many with one d electron or a mixed valence are.", "The remaining notes are on the crystal's structure and ground state.", "r²SCAN+U can choose the wrong magnetic order, or give one to a crystal that really has none."], "caution": "The crystal's structure or ground state is in some doubt; see the notes after the results.", "structure": {"cell": {"a": 5.28, "b": 3.045, "c": 6.454, "beta": 106.17}, "sites": [["Ag", "1a", 0, 0, 0], ["Ag", "1e", 0.5, 0.5, 0], ["Ni", "1f", 0, 0.5, 0.5], ["Pd", "1g", 0.5, 0, 0.5], ["O", "2m", 0.1158, 0, 0.3347], ["O", "2n", 0.3975, 0.5, 0.664]], "relaxed_in": "r²SCAN+U (U = 2.4 eV on Ni)", "starting_structure": "a calculated one, made by putting other elements into a structure from the Materials Project or the Crystallography Open Database and relaxing it with the learned potential PET-OMat"}, "values": {"band_gap_eV": 0.74, "gap_type": "direct", "least_direct_gap_eV": 0.74, "sizes_of_the_largest_moments_within_atomic_spheres_μB": {"Ni": 1.7}}, "ground_state": {"method": "r²SCAN+U", "program": "dft", "energy_above_hull_meV_per_atom": 0, "band_gap_eV": 0.0, "magnetic_order": "antiferromagnetic"}, "notes_on_the_results": {"notes": ["The structure was relaxed as a metal's, since r²SCAN+U leaves it no gap.", "The remaining notes are on the crystal's structure and ground state.", "The crystal comes out as a metal with its U, which suits insulators: a U favours moments, and an order of charges or orbitals that would open a gap can be missed."]}, "run_times": {"this_property": ["HSE06 single point with band energies, 2 runs (16 atoms, 75 k-points, spin-polarised): 82 s (bands at 6 k-points) and 88 s (bands at 5 k-points) on 16 vCPUs (AMD EPYC).", "PBEsol+U single point, 2 runs (16 atoms, 15 k-points, spin-polarised): 9 to 11 s each on 4 vCPUs (AMD EPYC).", "PBEsol+U search for the lowest filling of the orbitals (16 atoms, 15 k-points, spin-polarised, light settings): 10 s on 4 vCPUs (AMD EPYC).", "HSE06 single point with band energies (16 atoms, 75 k-points, bands at 6 k-points, spin-polarised): 5.9 min on 16 vCPUs (AMD EPYC).", "Together these used 2.4 vCPU-hours."]}}